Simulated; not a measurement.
{"step": "C2H5* → CH3CH* + H*", "face": "PtSi(011)", "about": "Part of a network of reactions for the thermal atomic layer deposition of PtSi on itself. The slab was cut from the crystal at rev-vdW-DF2's lattice (a = 5.657, b = 3.626, c = 5.967 Å), and is 8.2 Å thick, with its lowest 50% of atoms held and Si outermost. In rev-vdW-DF2 it had the lowest surface energy of 37 endings of 9 low-index faces that aren't polar, each in its smallest cell, at chemical potentials midway between those of the film's equilibria with its two neighbouring solids. In rev-vdW-DF2's tests of this slab with Cl, CO and an adatom, a finer k-mesh than the energies' moved an energy of adsorption by up to 0.02 eV (1.4%), and more held layers by 0.11 eV (9.7%), where the percentages are of those energies' mean size.", "method": "Plane-wave PAW DFT in our DFT code. rev-vdW-DF2 made the structures and vibrations, from starts that learned potentials proposed, and r²SCAN+rVV10, optB88-vdW and RPBE are single points on those structures. optB88-vdW is close kin to rev-vdW-DF2, so their agreement shows little, and RPBE has no dispersion, so it binds large fragments too weakly. A star marks what is adsorbed. Each fragment is alone in its cell on a clean face, where a film that grows is crowded and rough. Energies are electronic, with no zero-point energy unless they say so. The slab is Pt48Si48, with its lowest 48 atoms held, in a cell of 1.58 nm² by 25 Å, with a dipole correction. Its k-mesh is 2×2 shifted for structures and 2×2 shifted for energies, which are extrapolated from a Gaussian smearing of 0.2 eV. Each energy had a search for lower electronic states. rev-vdW-DF2's also tested for a magnet, and the other methods have spin only where it found one. Wavenumbers are with the slab held still, so by the reduced mass the stretch of a bond to one of its atoms is too low, by up to about half where that atom is much the lighter. Reactants and products are each at their lowest found, and apart, from runs that aren't among those timed here. Atoms count as bonded within 1.22 times the sum of their covalent radii plus 0.1 Å, and hollows of different stacking aren't told apart.", "search": "The learned potential PET-MAD began 18 scans and 40 guesses with the bonds half made, and refined the lowest, which it also tried at 24 other places. Another learned potential climbed from 32 copies of the lowest tops. DFT tried 4 of the lowest paths, and a lower one may exist. Moves between sites and conformers are taken to be faster than the step. One calculator jumped between all these structures, which is the likely cause of any warning on its trajectory's energy.", "known_errors": ["Against 15 barriers of small molecules on Ru, Rh, Ir and NiAl, derived from measurements (three are those of functionals that match molecular beams, one of them RPBE), the mean absolute error was 0.41 eV (46% of the mean size) in rev-vdW-DF2, 0.50 (55%) in r²SCAN+rVV10, 0.35 (39%) in optB88-vdW and 0.16 (18%) in RPBE. On average rev-vdW-DF2 put the 7 from the gas 0.56 eV (77%) too low, the 5 splittings on the surface 0.29 eV (31%) too low and the 3 recombinations 0.28 eV (22%) too high. In rev-vdW-DF2, 29 differences between them of over 0.2 eV (0.87 on average) were 58% off, and 86% had the right sign. So rev-vdW-DF2 missed our pass mark (0.2 eV and 25%, with differences under 50% off and 85% right in sign). RPBE met it. Trends between faces are barely tested. No measured case had a halogen, a precursor or a large ligand, or was on Mo or a silicide.", "A random 162 steps were searched again on PET-MAD alone, about three times as hard and from another seed. In rev-vdW-DF2 its top was over 0.1 eV lower (about 14% of a typical barrier) in 24, and that much higher in 11. Only 10 of the lower ones were converged saddles that lead to the products, and those were at most 0.5 eV lower.", "As a test of the program alone, VASP made r²SCAN+rVV10 single points on the same structures for 1099 steps of smaller fragments without spin. Its barriers differed from our DFT code's by a mean 0.004 eV (0.6% of their mean size), and by at most 0.03."], "outcome": "The top is a saddle that was converged on DFT's forces, with a negative curvature along its mode. DFT relaxations from its two sides gave the structures before and after it. Those could stop at 0.05 eV/Å, so either may be a shelf and no true minimum.", "top_above_the_reactants_eV": {"rev-vdW-DF2": 1.79, "r²SCAN+rVV10": 1.9, "optB88-vdW": 1.85, "RPBE": 1.98, "range": "0.19 eV, 10% of their mean size (0.11 eV without RPBE)"}, "reaction_energy_eV": {"rev-vdW-DF2": 0.79, "r²SCAN+rVV10": 0.75, "optB88-vdW": 0.83, "RPBE": 0.92, "range": "0.17 eV, 21% of their mean size (0.08 eV without RPBE)", "signs": "agree"}, "rates": {"about": "By transition-state theory, at kT/h over the highest in free energy of the top and the two sides, with no tunnelling, diffusion or count of equivalent paths. Where two fragments meet, a constant is per site, and is to be multiplied by both coverages. The adsorbate's atoms vibrate harmonically on a rigid slab, with imaginary modes and those under 50 cm⁻¹ raised to that, which understates the entropy of what is loosely bound.", "°C": [200, 300, 400], "forward": {"rev-vdW-DF2_zero_point_change_to_the_top_eV": -0.15, "rev-vdW-DF2_prefactor_over_the_top_at_300_°C_per_s": "2.8e+12", "log10_rate_constant_per_s": {"rev-vdW-DF2": [-5.1, -2.0, 0.2], "r²SCAN+rVV10": [-6.3, -2.9, -0.6], "optB88-vdW": [-5.8, -2.5, -0.2], "RPBE": [-7.1, -3.6, -1.2], "range": [2.0, 1.6, 1.4], "range_without_RPBE": [1.2, 0.9, 0.8]}}, "backward": {"rev-vdW-DF2_zero_point_change_to_the_top_eV": -0.04, "rev-vdW-DF2_prefactor_over_the_top_at_300_°C_per_s": "8.4e+12", "log10_rate_constant_per_s": {"rev-vdW-DF2": [2.7, 4.5, 5.8], "r²SCAN+rVV10": [1.0, 3.1, 4.6], "optB88-vdW": [2.4, 4.3, 5.6], "RPBE": [2.0, 3.9, 5.3], "range": [1.7, 1.4, 1.2], "range_without_RPBE": [1.7, 1.4, 1.2]}}}, "in_rev-vdW-DF2": {"apart": {"C2H5*": "C to 1 Si", "CH3CH*": "C to 1 Pt and 1 Si", "H*": "H to 1 Si"}, "along_the_path": {"before": {"eV_against_the_top_on_the_structures_mesh": -1.76, "parting_C1–H3_Å": 1.1, "bonded": "C to 1 Si"}, "top": {"eV_against_the_top_on_the_structures_mesh": 0.0, "parting_C1–H3_Å": 1.86, "bonded": "C to 1 Pt and 1 Si; H to 1 Pt"}, "after": {"eV_against_the_top_on_the_structures_mesh": -0.14, "parting_C1–H3_Å": 2.48, "bonded": "C to 1 Pt and 1 Si; H to 1 Pt"}}, "at_the_top": {"bonds_to_the_slab_Å": {"C1–Si(s)": [1.85], "C1–Pt(s)": [2.47], "H3–Pt(s)": [1.64]}, "own_bonds_Å": {"C1–H2": 1.1, "C1–C4": 1.5, "C4–H5": 1.1, "C4–H6": 1.1, "C4–H7": 1.1}, "bader_charge_e": -0.61, "bader_charges_e": {"C1": -0.76, "H2": 0.06, "H3": -0.01, "C4": 0.04, "H5": 0.02, "H6": 0.03, "H7": 0.01}, "work_function_eV": {"clean": 5.07, "with_it": 4.73}, "d_band_centre_of_the_bonded_atoms_when_clean_eV": -3.52, "largest_move_of_a_slab_atom_Å": 0.24, "wavenumbers_cm-1": "608i 111 124 191 258 313 483 563 900 927 995 1072 1228 1350 1412 1425 1916 2916 2975 3001 3019", "structure_Å": "C1 0.00 0.00 1.36; H2 -0.90 -0.18 1.97; H3 -0.12 -1.77 0.79; C4 1.30 -0.17 2.10; H5 2.17 -0.12 1.42; H6 1.40 0.65 2.82; H7 1.35 -1.12 2.65; Pt(s) -0.46 -1.23 -0.72; Si(s) -0.27 1.18 -0.03"}}, "run_times": ["a search for a fragment's poses with the learned potential PET-MAD (103 atoms): 156 s on 16 vCPUs (AMD EPYC).", "a search for a step's saddles with the learned potential PET-MAD (103 atoms): 1,060 s on 16 vCPUs (AMD EPYC).", "rev-vdW-DF2 search for a saddle and its ends in our DFT code, with the learned potential PET-MAD choosing the steps, 2 runs (103 atoms): 911 to 1,263 s each on 16 vCPUs (AMD EPYC, Intel Xeon).", "rev-vdW-DF2 relaxation of a slab in our DFT code (96 atoms): 43 s on 16 vCPUs (AMD EPYC).", "rev-vdW-DF2 single point on a slab in our DFT code, with a search for lower electronic states, 3 runs (96 to 103 atoms): 25 to 894 s each on 16 vCPUs (AMD EPYC, Intel Xeon).", "r²SCAN+rVV10 single point on a slab in our DFT code, with a search for lower electronic states, 2 runs (96 to 103 atoms): 137 to 1,346 s each on 16 vCPUs (AMD EPYC, Intel Xeon).", "optB88-vdW single point on a slab in our DFT code, with a search for lower electronic states, 2 runs (96 to 103 atoms): 42 to 62 s each on 16 vCPUs (AMD EPYC).", "RPBE single point on a slab in our DFT code, with a search for lower electronic states, 2 runs (96 to 103 atoms): 25 to 52 s each on 16 vCPUs (AMD EPYC, Intel Xeon).", "searches for saddles and their ends with a learned potential, and not DFT (103 atoms): 10 s on one shared H100.", "rev-vdW-DF2 force constants of an adsorbate by finite differences in our DFT code, 2 runs (103 atoms): 856 to 1,180 s each on 16 vCPUs (Intel Xeon)."]}